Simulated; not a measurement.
{"formula": "CaGa4S7", "space_group": "Pmn2_1", "property": "refractive index and optical absorption", "method": {"name": "r²SCAN by independent particles, moved to HSE06's gap, without excitons, local fields, phonons or spin–orbit coupling", "program": "dft", "known_error": "In our tests on 54 crystals with direct gaps over 1.2 eV, it missed the refractive index measured below the gap by 3% on average, while Abbe numbers were about a quarter too high, and absorption near the edge was often only half the measured."}, "notes": ["The onsets share the error of HSE06's gap. In our tests on 150 semiconductors to which it gave 1 to 4 eV, HSE06 missed the measured gap by 0.3 eV on average, and was up to about 1 eV too narrow in ionic ones.", "The remaining notes are on the crystal's structure and ground state.", "The gap in r²SCAN is typically 20 to 30% too narrow, by our tests."], "caution": "The crystal's structure or ground state is in some doubt; see the notes after the results.", "values": {"refractive_index_at_long_wavelengths": 2.23, "electronic_permittivity": 4.97, "refractive_index_at_589_nm": 2.32, "refractive_index_at_589_nm_by_polarisation": {"along a": 2.37, "along b": 2.3, "along c": 2.3}, "birefringence_at_long_wavelengths": 0.059, "birefringence_at_589_nm": 0.068, "abbe_number": 18, "onset_of_direct_absorption_at_1_per_μm_eV": 4.03, "onset_above_band_gap_eV": 0.24, "onset_of_direct_absorption_at_10_per_μm_eV": 4.46, "direct_absorption_at_589_nm_per_μm": 0, "efficiency_of_an_ideal_solar_cell_0.5_μm_thick_by_direct_absorption_percent": 0.1}, "structure": {"cell": {"a": 15.045, "b": 6.263, "c": 6.08}, "sites": [["Ca", "2a", 0, 0.0804, 0], ["Ga", "4b", 0.1208, 0.6514, 0.2266], ["Ga", "4b", 0.2508, 0.1665, 0.2379], ["S", "2a", 0, 0.8195, 0.3668], ["S", "4b", 0.1167, 0.3032, 0.3202], ["S", "4b", 0.1158, 0.7248, -0.1399], ["S", "4b", 0.2511, 0.187, -0.1459]], "relaxed_in": "r²SCAN", "starting_structure": "a guess, made by putting other elements into a known structure and scaling its cell"}, "ground_state": {"method": "r²SCAN", "program": "dft", "energy_above_hull_meV_per_atom": 50, "magnetic_order": "none"}, "notes_on_the_results": {"notes": ["Every transition is moved up by 0.61 eV, which makes the least direct gap 3.80 eV, as in HSE06. That is also its band gap, to within 0.02 eV.", "The transition across r²SCAN's least direct gap, at Γ, is allowed: its Kane energy 2|p|²/m is 1.07 eV, as a mean over polarisations (0.00 along a, 0.00 along b and 3.2 along c).", "Some polarisation reaches 1 per μm at 3.84 eV, and at 4.07 eV all of them do, a spread of 0.23 eV. By axis, it is first reached at 4.04 eV along a, 4.07 eV along b and 3.84 eV along c.", "Up to 11 eV, the mean ε₂, smoothed by 0.1 eV, has a peak of 8.7 at 7.5 eV.", "The remaining notes are on the crystal's structure and ground state.", "The crystal's relaxation moved far from the starting structure."]}, "run_times": {"this_property": ["HSE06 single point with band energies (24 atoms, 12 k-points, bands at 6 k-points): 26 s on 16 vCPUs (AMD EPYC).", "r²SCAN single point with independent-particle optics (24 atoms, 32 k-points, 16-point k-mesh for the optics, 220 bands, k·p interpolation between the k-points): 4.7 min on 4 vCPUs (Intel Xeon).", "r²SCAN single point with independent-particle optics (24 atoms, 32 k-points, 1 k-point for the optics, 57 empty bands): 1.8 min on 4 vCPUs (Intel Xeon).", "Together these used 33 vCPU-minutes."]}}